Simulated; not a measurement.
{"series": "Capture at the (+1/0) level of interstitial B, in several hosts", "what_changes": "the host", "about": "These values are gathered from the members' own records, and the series may have further members that aren't given here. A pair of members is compared in the methods that have both. The methods disagree on it if two put it in opposite orders, each by more than any stated margin, and it's otherwise too close to tell if one is within that margin. Signs are counted likewise. A percentage is null where the mean size is within the margin. Agreement between methods doesn't show that they're right.", "quantities": [{"quantity": "the level above the valence band, in eV", "methods_and_checks": ["DFT, in supercells of 120 to 224 sites, with the screened hybrid HSE06, r²SCAN with 1/ε∞ of exact exchange (DD-r²SCAN), the middle-range hybrid HISS and plain r²SCAN. Each has its own band edges and its own curves, along the line between the two charges' minima. A small v is a vacancy. HSE06's levels passed their lab check, missing 55 measured ones, mostly in Si, Ge and GaN, by 0.13 eV on average (10% of the gap), while HISS's and r²SCAN's failed it. HSE06's differences within a host missed by 0.14 eV, nearly their own mean size, its only three in oxides were about 0.4 eV too shallow, and no gate oxide or silicon nitride was checked."], "members": [{"member": "B_i in silicon", "note": "0 is never the stable charge. Its own record has further notes. In B_i(+1) the added B has taken a site of Si, and the atom between the sites is the Si that it ousted."}, {"member": "B_i in diamond", "note": "Its own record has further notes.", "HSE06": 1.17, "DD-r²SCAN": 1.18, "HISS": 1.33, "r²SCAN": 0.71}, {"member": "B_i in monoclinic HfO₂", "note": "0 is never the stable charge.", "HSE06": 5.02, "DD-r²SCAN": 5.45, "HISS": 5.7, "r²SCAN": 4.15}]}, {"quantity": "the mean of the two charges' relaxation energies, in eV", "methods_and_checks": ["DFT, in supercells of 120 to 224 sites, with the screened hybrid HSE06, r²SCAN with 1/ε∞ of exact exchange (DD-r²SCAN), the middle-range hybrid HISS and plain r²SCAN. Each has its own band edges and its own curves, along the line between the two charges' minima. A small v is a vacancy. These missed their lab check: 20 in HSE06, mostly in GaN, were too large by 0.17 eV on average (53% of their mean), as an offset and not a factor, though changes within a host were good to 28%."], "members": [{"member": "B_i in silicon", "note": "0 is never the stable charge. Its own record has further notes. In B_i(+1) the added B has taken a site of Si, and the atom between the sites is the Si that it ousted. HSE06's, DD-r²SCAN's, HISS's and r²SCAN's rest on an extended curve."}, {"member": "B_i in diamond", "note": "Its own record has further notes."}, {"member": "B_i in monoclinic HfO₂", "note": "0 is never the stable charge. HSE06's, DD-r²SCAN's, HISS's and r²SCAN's rest on an extended curve.", "HSE06": 1.18, "DD-r²SCAN": 1.33, "HISS": 1.37, "r²SCAN": 1.17}]}, {"quantity": "the classical barrier to capturing an electron, in eV, where the level is in the gap and the curves give one under 2.5", "methods_and_checks": ["DFT, in supercells of 120 to 224 sites, with the screened hybrid HSE06, r²SCAN with 1/ε∞ of exact exchange (DD-r²SCAN), the middle-range hybrid HISS and plain r²SCAN. Each has its own band edges and its own curves, along the line between the two charges' minima. A small v is a vacancy. These missed their lab check: half of 16 in HSE06 were 0.12 to 2.3 eV where the measured activation energy is under 0.09, so a high one doesn't show that the real capture is slow."], "members": [{"member": "B_i in silicon", "note": "0 is never the stable charge. Its own record has further notes. In B_i(+1) the added B has taken a site of Si, and the atom between the sites is the Si that it ousted. HSE06's, DD-r²SCAN's, HISS's and r²SCAN's rest on an extended curve."}, {"member": "B_i in diamond", "note": "Its own record has further notes. HSE06's is not found, as the level stops moving."}, {"member": "B_i in monoclinic HfO₂", "note": "0 is never the stable charge. HSE06's, DD-r²SCAN's, HISS's and r²SCAN's rest on an extended curve.", "HSE06": 0.02, "DD-r²SCAN": 0.0, "HISS": 0.02}]}, {"quantity": "the classical barrier to capturing a hole, in eV, where the level is in the gap and the curves give one under 2.5", "methods_and_checks": ["DFT, in supercells of 120 to 224 sites, with the screened hybrid HSE06, r²SCAN with 1/ε∞ of exact exchange (DD-r²SCAN), the middle-range hybrid HISS and plain r²SCAN. Each has its own band edges and its own curves, along the line between the two charges' minima. A small v is a vacancy. These missed their lab check: half of 16 in HSE06 were 0.12 to 2.3 eV where the measured activation energy is under 0.09, so a high one doesn't show that the real capture is slow."], "members": [{"member": "B_i in silicon", "note": "0 is never the stable charge. Its own record has further notes. In B_i(+1) the added B has taken a site of Si, and the atom between the sites is the Si that it ousted.", "r²SCAN": 0.0}, {"member": "B_i in diamond", "note": "Its own record has further notes."}, {"member": "B_i in monoclinic HfO₂", "note": "0 is never the stable charge. HSE06's is over 2.5."}]}]}